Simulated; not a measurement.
{"material": "Bi on ZnSe(001)", "family": "semiconductors under one contact", "design": {"semiconductor": "ZnSe", "face": "(001)", "contact": "Bi"}, "name": "Bi on ZnSe(001)", "semiconductor": "ZnSe", "semiconductor_face": "(001)", "contact": "Bi", "contact_structure": "arsenic type", "contact_space_group": "R-3m", "spin": "none, so any magnetic order is left out", "terminating_element": null, "segregated_element": null, "method": "Periodic cells of alternating semiconductor and contact, each with two interfaces and its own orientation of the contact, which takes the strain. The learned potential PET-MAD chose each cell's endings and arrangement. Our DFT code then relaxed all but the semiconductor's middle in r²SCAN (PAW, 480 eV). A barrier joins r²SCAN's Fermi level to the bulk's HSE06 band edges through the electrostatic potential in that middle, with spin–orbit coupling in the valence edge. It and the interface energy are means of the cell's two interfaces. The interface energy is against the bulk semiconductor and the strained contact, whose strain energy is the learned potential's, at the chemical potentials given, which are in the middle of any range that is left free, and against the pure element for any added atoms. That with no reservoir has each cell at the potentials that favour it least, of those that the two crystals allow. A relaxation has settled once its forces are under 0.12 eV/Å and the next step promises under 0.03 eV, or once they are under 0.35 eV/Å and two steps have gained under 0.03 eV.", "check_against_measurements": {"summary": "The calculated electron barriers were compared with 84 published values, for cleanly laid metals and a few silicides on 16 semiconductors, and their difference between two semiconductors under one contact was 0.42 eV off (root mean square), or 0.38 eV without two partly finished cases. Diamond, SiC, GaN and ZnO were then set aside, as their barriers had been 0.6 to 1.2 eV off in separate checks of changing the contact, and on the other eleven it was 0.30 eV off, against 0.58 eV for predicting none, with barriers that were 0.16 eV too low on average, and nearly 0.4 eV on ZnS, ZnTe and CdTe. The difference between two contacts on one III–V crystal was worse than predicting none, and so was that between two nitrides or other such compounds on Si or Ge. On Ge, counting a later comparison, six of the seven contacts that were calculated under 0.35 eV measure 0.49 to 0.60. The ordered alloys, InAs, GaSb, AlSb, AlP, BP, BAs, BeTe, CdSe, the polar faces of CdS, compound contacts on any of these but Si and Ge, hole barriers, interface energies and the effect of changing the face are unchecked.", "properties": {"electron barrier": {"bar": "missed, with an error in a change of 0.42 eV, against a bar of 0.40 and 1.50 for predicting no change, once two partly finished cases are counted", "least_change_taken_as_resolved": "0.45 eV"}}, "failed": {"a barrier's change between two contacts on one III–V crystal": "an error in a change of 0.22 eV, against a bar of 0.40 and 0.17 for predicting no change", "a barrier's change between two nitrides or other such compounds on Si or Ge": "an error in a change of 0.36 eV, against a bar of 0.40 and 0.26 for predicting no change"}}, "notes": ["every interface is clean and at 0 K; the search lets the outer 3 to 4 Å of each crystal mix, which for a reactive metal can take up most or all of the contact, as that may be only 11 Å thick", "the search is short and can miss the lowest arrangement, and the barriers have no image lowering or band bending", "the k-mesh is shifted to leave out the zone's centre, so states at a band's very edge aren't sampled; a negative barrier means that the Fermi level lies in the band, and its size is rough", "VASP supplied the band edges' small steps from the k-mesh to the true extrema, and the spin–orbit shift"], "caution": "Some of these results are doubtful; see the notes after them.", "electron_barrier_eV": 1.3, "hole_barrier_eV": 0.99, "hse06_band_gap_eV": 2.29, "interface_energy_J_per_m2": 0.63, "interface_energy_with_no_reservoir_J_per_m2": 1.0, "values_are": "means over the cells", "cells_without_a_result": 0, "barrier_standard_error_eV": 0.1, "barrier_standard_error_is": "from these cells' scatter", "chemical_potentials_against_the_elements_eV": {"Zn": -0.85, "Se": -0.85, "Bi": 0.0}, "cells": [{"contact_face": "(11-20)", "contact_strains_percent": [2.1, -3.2], "area_angstrom2": 96.3, "formula": "Bi31Se54Zn48", "electron_barrier_eV": 1.15, "hole_barrier_eV": 1.14, "interface_energy_J_per_m2": 0.63, "rough_electron_barriers_at_the_semiconductors_upper_and_lower_faces_from_the_field_in_its_middle_eV": [1.41, 0.89], "k_mesh": [4, 2, 1], "largest_force_eV_per_angstrom": 0.073, "relaxation_settled": true, "thickest_mixed_layer_angstrom": 0.0, "contact_atoms": 31, "contact_atoms_over_3.6_angstrom_from_the_semiconductors": 24, "structure_from_the_learned_potential": {"lattice_angstrom": [[8.015, 0.0, 0.0], [0.0, 12.022, 0.0], [-0.118, -1.102, 38.087]], "species": ["Bi", "Bi", "Bi", "Bi", "Bi", "Bi", "Bi", "Bi", "Bi", "Bi", "Se", "Se", "Se", "Se", "Se", "Se", "Zn", "Zn", "Zn", "Zn", "Zn", "Zn", "Se", "Se", "Se", "Se", "Se", "Se", "Zn", "Zn", "Zn", "Zn", "Zn", "Zn", "Se", "Se", "Se", "Se", "Se", "Se", "Zn", "Zn", "Zn", "Zn", "Zn", "Zn", "Se", "Se", "Se", "Se", "Se", "Se", "Zn", "Zn", "Zn", "Zn", "Zn", "Zn", "Se", "Se", "Se", "Se", "Se", "Se", "Zn", "Zn", "Zn", "Zn", "Zn", "Zn", "Se", "Se", "Se", "Se", "Se", "Se", "Zn", "Zn", "Zn", "Zn", "Zn", "Zn", "Se", "Se", "Se", "Se", "Se", "Se", "Zn", "Zn", "Zn", "Zn", "Zn", "Zn", "Se", "Se", "Se", "Se", "Se", "Se", "Zn", "Zn", "Zn", "Zn", "Zn", "Zn", "Se", "Se", "Se", "Se", "Se", "Se", "Bi", "Bi", "Bi", "Bi", "Bi", "Bi", "Bi", "Bi", "Bi", "Bi", "Bi", "Bi", "Bi", "Bi", "Bi", "Bi", "Bi", "Bi", "Bi", "Bi", "Bi"], "cartesian_positions_angstrom": [[3.395, 7.947, -16.248], [3.57, 1.709, -15.968], [6.039, 11.954, -16.111], [0.714, 3.906, -15.999], [1.022, 9.794, -15.919], [6.395, 5.865, -15.916], [7.36, 7.647, -13.284], [0.429, 0.087, -12.968], [4.278, 7.885, -12.933], [3.588, 0.138, -12.972], [7.921, 5.757, -11.445], [0.045, 2.219, -11.383], [0.095, 9.921, -11.314], [3.998, 5.744, -11.366], [3.967, 2.235, -11.367], [4.06, 10.025, -11.125], [1.946, 6.061, -10.049], [6.026, 1.959, -10.025], [5.994, 5.964, -9.948], [1.993, 2.059, -9.919], [6.15, 10.056, -9.81], [2.005, 9.99, -9.76], [6.033, 7.982, -8.525], [1.978, 4.073, -8.531], [5.997, 3.962, -8.533], [2.012, 0.042, -8.498], [6.039, 0.043, -8.486], [1.995, 7.955, -8.481], [3.993, 4.014, -7.111], [7.998, 4.007, -7.103], [4.029, 8.001, -7.088], [4.017, 0.01, -7.075], [8.006, 7.992, -7.06], [0.023, 0.018, -7.059], [4.004, 2.017, -5.675], [4.011, 6.003, -5.673], [4.009, 10.013, -5.681], [0.002, 2.019, -5.663], [-0.006, 5.994, -5.662], [0.0, 10.016, -5.673], [6.011, 10.018, -4.25], [6.011, 2.004, -4.25], [6.011, 6.011, -4.25], [2.004, 10.018, -4.25], [2.004, 2.004, -4.25], [2.004, 6.011, -4.25], [6.011, 12.022, -2.834], [6.011, 4.007, -2.834], [6.011, 8.014, -2.834], [2.004, 12.022, -2.834], [2.004, 4.007, -2.834], [2.004, 8.014, -2.834], [0.0, 8.014, -1.417], [0.0, 0.0, -1.417], [0.0, 4.007, -1.417], [4.007, 8.014, -1.417], [4.007, 0.0, -1.417], [4.007, 4.007, -1.417], [0.0, 10.018, 0.0], [0.0, 2.004, 0.0], [0.0, 6.011, 0.0], [4.007, 10.018, 0.0], [4.007, 2.004, 0.0], [4.007, 6.011, 0.0], [2.004, 6.011, 1.417], [2.004, 10.018, 1.417], [2.004, 2.004, 1.417], [6.011, 6.011, 1.417], [6.011, 10.018, 1.417], [6.011, 2.004, 1.417], [2.004, 8.014, 2.834], [2.004, 12.022, 2.834], [2.004, 4.007, 2.834], [6.011, 8.014, 2.834], [6.011, 12.022, 2.834], [6.011, 4.007, 2.834], [4.007, 4.007, 4.25], [4.007, 8.014, 4.25], [4.007, 0.0, 4.25], [0.0, 4.007, 4.25], [0.0, 8.014, 4.25], [0.0, 0.0, 4.25], [4.008, 6.02, 5.667], [4.006, 10.009, 5.667], [4.016, 2.003, 5.656], [-0.002, 6.02, 5.667], [-0.004, 10.008, 5.667], [-0.012, 2.007, 5.657], [2.003, 2.009, 7.052], [2.002, 9.969, 7.089], [2.002, 6.057, 7.089], [6.008, 10.018, 7.096], [6.011, 6.015, 7.095], [6.008, 2.008, 7.099], [1.979, 12.005, 8.428], [2.022, 4.028, 8.44], [6.01, 4.017, 8.506], [6.004, 12.02, 8.503], [6.008, 8.015, 8.522], [2.002, 8.01, 8.593], [3.964, 0.022, 9.858], [0.032, 3.994, 9.868], [0.01, 11.997, 9.897], [3.996, 4.055, 9.91], [4.068, 8.024, 10.008], [7.95, 8.009, 10.006], [3.715, 2.029, 11.245], [0.272, 1.989, 11.256], [3.774, 10.082, 11.336], [0.217, 5.955, 11.353], [0.119, 10.039, 11.405], [3.89, 6.005, 11.432], [5.994, 1.947, 12.677], [5.92, 10.604, 12.843], [6.104, 5.337, 12.846], [4.784, 8.74, 15.39], [7.174, 6.92, 15.56], [2.038, 4.723, 15.336], [1.968, 10.981, 15.537], [7.545, 0.698, 15.555], [4.459, 2.939, 15.675], [5.915, 10.868, 17.41], [0.56, 2.993, 17.416], [3.138, 6.838, 17.306], [6.07, 4.76, 17.566], [0.86, 8.841, 17.466], [3.483, 0.709, 17.619], [1.87, 10.843, 20.112], [4.578, 2.827, 20.257], [7.338, 6.934, 20.181], [2.087, 4.551, 20.024], [4.872, 8.73, 19.959], [7.464, 0.715, 20.076]]}, "structure_relaxed_in_r2scan": {"lattice_angstrom": [[8.015, 0.0, 0.0], [0.0, 12.022, 0.0], [-0.089, -1.047, 37.987]], "species": ["Bi", "Bi", "Bi", "Bi", "Bi", "Bi", "Bi", "Bi", "Bi", "Bi", "Se", "Se", "Se", "Se", "Se", "Se", "Zn", "Zn", "Zn", "Zn", "Zn", "Zn", "Se", "Se", "Se", "Se", "Se", "Se", "Zn", "Zn", "Zn", "Zn", "Zn", "Zn", "Se", "Se", "Se", "Se", "Se", "Se", "Zn", "Zn", "Zn", "Zn", "Zn", "Zn", "Se", "Se", "Se", "Se", "Se", "Se", "Zn", "Zn", "Zn", "Zn", "Zn", "Zn", "Se", "Se", "Se", "Se", "Se", "Se", "Zn", "Zn", "Zn", "Zn", "Zn", "Zn", "Se", "Se", "Se", "Se", "Se", "Se", "Zn", "Zn", "Zn", "Zn", "Zn", "Zn", "Se", "Se", "Se", "Se", "Se", "Se", "Zn", "Zn", "Zn", "Zn", "Zn", "Zn", "Se", "Se", "Se", "Se", "Se", "Se", "Zn", "Zn", "Zn", "Zn", "Zn", "Zn", "Se", "Se", "Se", "Se", "Se", "Se", "Bi", "Bi", "Bi", "Bi", "Bi", "Bi", "Bi", "Bi", "Bi", "Bi", "Bi", "Bi", "Bi", "Bi", "Bi", "Bi", "Bi", "Bi", "Bi", "Bi", "Bi"], "cartesian_positions_angstrom": [[3.388, 7.829, -16.253], [3.521, 1.593, -15.952], [6.027, 11.908, -16.006], [0.645, 3.788, -15.904], [1.078, 9.752, -15.739], [6.344, 5.783, -15.82], [7.351, 7.53, -13.436], [0.437, 0.03, -12.955], [4.279, 7.889, -12.991], [3.623, 0.145, -12.96], [7.895, 5.733, -11.473], [0.037, 2.189, -11.402], [0.123, 9.93, -11.298], [3.983, 5.745, -11.411], [3.963, 2.241, -11.367], [4.068, 10.07, -11.125], [1.919, 6.078, -10.094], [6.026, 1.976, -10.011], [5.981, 5.976, -9.976], [1.979, 2.068, -9.914], [6.171, 10.09, -9.821], [2.011, 10.034, -9.748], [6.03, 7.999, -8.545], [1.971, 4.097, -8.541], [5.99, 3.978, -8.533], [2.022, 0.07, -8.471], [6.046, 0.062, -8.47], [2.0, 7.966, -8.499], [3.982, 4.025, -7.12], [7.995, 4.019, -7.112], [4.03, 8.005, -7.101], [4.027, 0.023, -7.06], [8.007, 7.995, -7.08], [0.027, 0.031, -7.046], [4.005, 2.032, -5.671], [4.012, 6.013, -5.677], [4.011, 10.016, -5.685], [0.003, 2.035, -5.661], [-0.006, 6.004, -5.667], [0.001, 10.016, -5.68], [6.011, 10.018, -4.25], [6.011, 2.004, -4.25], [6.011, 6.011, -4.25], [2.004, 10.018, -4.25], [2.004, 2.004, -4.25], [2.004, 6.011, -4.25], [6.011, 12.022, -2.834], [6.011, 4.007, -2.834], [6.011, 8.014, -2.834], [2.004, 12.022, -2.834], [2.004, 4.007, -2.834], [2.004, 8.014, -2.834], [0.0, 8.014, -1.417], [0.0, 0.0, -1.417], [0.0, 4.007, -1.417], [4.007, 8.014, -1.417], [4.007, 0.0, -1.417], [4.007, 4.007, -1.417], [0.0, 10.018, 0.0], [0.0, 2.004, 0.0], [0.0, 6.011, 0.0], [4.007, 10.018, 0.0], [4.007, 2.004, 0.0], [4.007, 6.011, 0.0], [2.004, 6.011, 1.417], [2.004, 10.018, 1.417], [2.004, 2.004, 1.417], [6.011, 6.011, 1.417], [6.011, 10.018, 1.417], [6.011, 2.004, 1.417], [2.004, 8.014, 2.834], [2.004, 12.022, 2.834], [2.004, 4.007, 2.834], [6.011, 8.014, 2.834], [6.011, 12.022, 2.834], [6.011, 4.007, 2.834], [4.007, 4.007, 4.25], [4.007, 8.014, 4.25], [4.007, 0.0, 4.25], [0.0, 4.007, 4.25], [0.0, 8.014, 4.25], [0.0, 0.0, 4.25], [4.011, 6.019, 5.669], [4.011, 10.008, 5.664], [4.022, 2.007, 5.655], [0.003, 6.019, 5.672], [-0.001, 10.007, 5.667], [-0.009, 2.011, 5.661], [2.011, 2.021, 7.052], [2.008, 9.961, 7.086], [2.007, 6.053, 7.098], [6.01, 10.016, 7.096], [6.014, 6.016, 7.099], [6.011, 2.017, 7.103], [1.996, 12.01, 8.405], [2.033, 4.027, 8.463], [6.01, 4.023, 8.519], [6.005, 12.024, 8.493], [6.012, 8.017, 8.53], [2.021, 8.009, 8.589], [3.963, 0.016, 9.857], [0.035, 4.015, 9.886], [0.028, 12.01, 9.86], [4.002, 4.066, 9.95], [4.074, 8.027, 10.028], [7.969, 8.025, 9.994], [3.735, 2.009, 11.263], [0.237, 1.982, 11.266], [3.812, 10.091, 11.352], [0.248, 5.982, 11.363], [0.181, 10.068, 11.364], [3.923, 6.023, 11.49], [5.994, 1.76, 12.728], [6.001, 10.551, 12.84], [6.148, 5.239, 12.831], [4.619, 8.671, 15.367], [7.049, 6.891, 15.414], [2.052, 4.775, 15.274], [1.974, 11.081, 15.518], [7.492, 0.693, 15.578], [4.477, 2.977, 15.711], [5.837, 10.798, 17.347], [0.578, 3.073, 17.337], [3.072, 6.864, 17.329], [6.106, 4.858, 17.536], [0.887, 8.994, 17.421], [3.496, 0.775, 17.664], [1.804, 10.713, 20.059], [4.464, 2.625, 20.15], [7.377, 6.934, 20.303], [2.019, 4.413, 19.993], [4.908, 8.736, 19.98], [7.448, 0.683, 20.055]]}}, {"contact_face": "(10-11)", "contact_strains_percent": [3.5, -5.3], "area_angstrom2": 96.3, "formula": "Bi41Se53Zn48", "electron_barrier_eV": 1.31, "hole_barrier_eV": 0.98, "interface_energy_J_per_m2": 0.63, "k_mesh": [4, 2, 1], "largest_force_eV_per_angstrom": 0.065, "relaxation_settled": true, "thickest_mixed_layer_angstrom": 0.2, "contact_atoms": 41, "contact_atoms_over_3.6_angstrom_from_the_semiconductors": 31, "structure_from_the_learned_potential": {"lattice_angstrom": [[-8.015, 0.0, 0.0], [-4.007, -12.022, 0.0], [3.49, 5.697, 39.973]], "species": ["Bi", "Bi", "Bi", "Bi", "Bi", "Bi", "Bi", "Bi", "Bi", "Bi", "Se", "Se", "Se", "Bi", "Se", "Se", "Zn", "Zn", "Zn", "Zn", "Zn", "Zn", "Se", "Se", "Se", "Se", "Se", "Se", "Zn", "Zn", "Zn", "Zn", "Zn", "Zn", "Se", "Se", "Se", "Se", "Se", "Se", "Zn", "Zn", "Zn", "Zn", "Zn", "Zn", "Se", "Se", "Se", "Se", "Se", "Se", "Zn", "Zn", "Zn", "Zn", "Zn", "Zn", "Se", "Se", "Se", "Se", "Se", "Se", "Zn", "Zn", "Zn", "Zn", "Zn", "Zn", "Se", "Se", "Se", "Se", "Se", "Se", "Zn", "Zn", "Zn", "Zn", "Zn", "Zn", "Se", "Se", "Se", "Se", "Se", "Se", "Zn", "Zn", "Zn", "Zn", "Zn", "Zn", "Se", "Se", "Se", "Se", "Se", "Se", "Zn", "Zn", "Zn", "Zn", "Zn", "Zn", "Se", "Se", "Se", "Se", "Se", "Se", "Bi", "Bi", "Bi", "Bi", "Bi", "Bi", "Bi", "Bi", "Bi", "Bi", "Bi", "Bi", "Bi", "Bi", "Bi", "Bi", "Bi", "Bi", "Bi", "Bi", "Bi", "Bi", "Bi", "Bi", "Bi", "Bi", "Bi", "Bi", "Bi", "Bi"], "cartesian_positions_angstrom": [[-6.176, -2.128, -15.396], [-10.195, -9.471, -15.264], [-2.29, -4.934, -15.255], [-6.232, -6.875, -15.236], [-6.176, -11.614, -15.031], [-8.893, -2.324, -14.092], [-4.701, -9.348, -13.538], [-8.86, -7.129, -13.662], [-4.787, -4.751, -13.494], [-8.566, -11.907, -13.083], [-3.865, -2.068, -11.474], [-7.969, -9.772, -11.402], [-4.019, -6.38, -11.401], [-7.898, -2.49, -11.286], [-3.968, -10.767, -11.287], [-7.992, -5.301, -11.279], [-9.986, -9.999, -10.027], [-5.973, -10.105, -9.991], [-2.028, -5.881, -9.999], [-5.971, -5.961, -9.966], [-5.633, -2.009, -9.842], [-2.057, -1.985, -9.832], [-10.028, -7.969, -8.62], [-6.024, -8.03, -8.604], [-9.972, -12.005, -8.522], [-6.027, -12.019, -8.448], [-5.944, -4.005, -8.446], [-2.083, -3.998, -8.422], [-8.026, -8.012, -7.162], [-4.015, -8.019, -7.168], [-7.988, -0.007, -7.09], [-8.022, -4.005, -7.095], [-8.019, -11.998, -7.039], [-4.015, -4.028, -6.958], [-8.013, -6.023, -5.696], [-8.011, -2.005, -5.67], [-4.011, -6.071, -5.652], [-4.011, -1.983, -5.631], [-8.02, -9.98, -5.673], [-4.001, -10.006, -5.698], [-6.011, -10.018, -4.25], [-6.011, -6.011, -4.25], [-10.018, -10.018, -4.25], [-2.004, -6.011, -4.25], [-2.004, -2.004, -4.25], [-6.011, -2.004, -4.25], [-6.011, -8.014, -2.834], [-6.011, -4.007, -2.834], [-10.018, -8.014, -2.834], [-2.004, -4.007, -2.834], [-2.004, 0.0, -2.834], [-6.011, 0.0, -2.834], [0.0, 0.0, -1.417], [-4.007, -8.014, -1.417], [-4.007, 0.0, -1.417], [-8.014, -8.014, -1.417], [-8.014, -4.007, -1.417], [-4.007, -4.007, -1.417], [-4.007, -10.018, 0.0], [-4.007, -6.011, 0.0], [-8.014, -10.018, 0.0], [-8.014, -6.011, 0.0], [-8.014, -2.004, 0.0], [-4.007, -2.004, 0.0], [-6.011, -2.004, 1.417], [-10.018, -10.018, 1.417], [-2.004, -2.004, 1.417], [-6.011, -10.018, 1.417], [-6.011, -6.011, 1.417], [-2.004, -6.011, 1.417], [-6.011, 0.0, 2.834], [-10.018, -8.014, 2.834], [-2.004, 0.0, 2.834], [-6.011, -8.014, 2.834], [-6.011, -4.007, 2.834], [-2.004, -4.007, 2.834], [-4.007, -4.007, 4.25], [-4.007, 0.0, 4.25], [-8.014, -4.007, 4.25], [0.0, 0.0, 4.25], [-4.007, -8.014, 4.25], [-8.014, -8.014, 4.25], [-4.018, -2.007, 5.67], [-8.013, -10.018, 5.665], [-8.009, -2.009, 5.651], [-4.013, -10.016, 5.653], [-4.025, -6.006, 5.677], [-8.0, -6.008, 5.671], [-10.028, -10.038, 7.071], [-10.015, -5.995, 7.069], [-1.995, -2.002, 7.064], [-6.025, -2.032, 7.096], [-6.006, -9.999, 7.081], [-6.017, -6.004, 7.135], [-10.02, -8.012, 8.449], [-6.041, -0.018, 8.486], [-5.98, -12.021, 8.462], [-1.99, -3.992, 8.488], [-6.005, -8.028, 8.544], [-6.037, -4.0, 8.577], [-3.985, -0.04, 9.827], [-3.947, -3.952, 9.934], [-3.94, -7.958, 9.93], [-4.026, -12.004, 9.95], [-8.075, -8.053, 9.91], [-8.086, -3.97, 10.012], [-4.166, -1.946, 11.331], [-4.16, -5.95, 11.327], [-7.958, -10.107, 11.267], [-4.056, -9.972, 11.359], [-7.942, -6.068, 11.34], [-7.938, -1.949, 11.44], [-10.035, -10.943, 12.972], [-10.086, -6.452, 13.047], [-2.107, -1.711, 13.165], [-6.268, -4.18, 13.598], [-6.275, -8.682, 13.544], [-5.031, -11.141, 14.865], [-9.028, -4.243, 14.99], [-8.976, -8.917, 15.071], [-5.032, -6.47, 15.267], [-5.118, -1.843, 15.15], [-7.647, -6.145, 17.136], [-3.81, -3.692, 17.188], [-7.69, -1.492, 17.105], [-7.666, -11.068, 16.911], [-3.716, -8.973, 17.228], [-10.312, -11.348, 18.76], [-6.39, -8.986, 18.784], [-2.348, -6.612, 18.785], [-6.458, -3.802, 18.81], [-2.413, -1.626, 18.933], [-5.096, -6.26, 20.894], [-9.321, -3.799, 20.816], [-5.137, -1.437, 21.064], [-5.114, -10.89, 20.916], [-9.213, -8.515, 20.86], [-7.626, -11.053, 22.715], [-3.816, -8.594, 22.507], [-7.733, -6.414, 22.564], [-3.854, -3.97, 22.532], [-7.824, -1.745, 22.648]]}, "structure_relaxed_in_r2scan": {"lattice_angstrom": [[-8.015, 0.0, 0.0], [-4.007, -12.022, 0.0], [3.629, 6.12, 40.089]], "species": ["Bi", "Bi", "Bi", "Bi", "Bi", "Bi", "Bi", "Bi", "Bi", "Bi", "Se", "Se", "Se", "Bi", "Se", "Se", "Zn", "Zn", "Zn", "Zn", "Zn", "Zn", "Se", "Se", "Se", "Se", "Se", "Se", "Zn", "Zn", "Zn", "Zn", "Zn", "Zn", "Se", "Se", "Se", "Se", "Se", "Se", "Zn", "Zn", "Zn", "Zn", "Zn", "Zn", "Se", "Se", "Se", "Se", "Se", "Se", "Zn", "Zn", "Zn", "Zn", "Zn", "Zn", "Se", "Se", "Se", "Se", "Se", "Se", "Zn", "Zn", "Zn", "Zn", "Zn", "Zn", "Se", "Se", "Se", "Se", "Se", "Se", "Zn", "Zn", "Zn", "Zn", "Zn", "Zn", "Se", "Se", "Se", "Se", "Se", "Se", "Zn", "Zn", "Zn", "Zn", "Zn", "Zn", "Se", "Se", "Se", "Se", "Se", "Se", "Zn", "Zn", "Zn", "Zn", "Zn", "Zn", "Se", "Se", "Se", "Se", "Se", "Se", "Bi", "Bi", "Bi", "Bi", "Bi", "Bi", "Bi", "Bi", "Bi", "Bi", "Bi", "Bi", "Bi", "Bi", "Bi", "Bi", "Bi", "Bi", "Bi", "Bi", "Bi", "Bi", "Bi", "Bi", "Bi", "Bi", "Bi", "Bi", "Bi", "Bi"], "cartesian_positions_angstrom": [[-5.888, -1.954, -15.342], [-10.138, -9.462, -15.341], [-2.245, -4.838, -15.172], [-6.241, -6.927, -15.214], [-6.1, -11.637, -15.058], [-8.69, -2.378, -14.172], [-4.659, -9.37, -13.575], [-8.883, -7.231, -13.672], [-4.831, -4.746, -13.484], [-8.531, -11.866, -13.114], [-3.898, -2.044, -11.5], [-7.959, -9.723, -11.375], [-4.037, -6.374, -11.394], [-7.922, -2.58, -11.294], [-3.969, -10.746, -11.293], [-7.996, -5.354, -11.259], [-9.981, -9.983, -10.021], [-5.974, -10.092, -9.981], [-2.045, -5.867, -9.982], [-5.98, -5.968, -9.934], [-5.655, -2.01, -9.848], [-2.093, -1.975, -9.858], [-10.038, -7.96, -8.605], [-6.02, -8.03, -8.575], [-9.982, -12.003, -8.527], [-6.029, -12.019, -8.455], [-5.941, -4.0, -8.432], [-2.091, -3.979, -8.42], [-8.033, -8.005, -7.157], [-4.014, -8.017, -7.152], [-7.991, -0.007, -7.095], [-8.025, -3.999, -7.099], [-8.028, -11.995, -7.048], [-4.017, -4.021, -6.949], [-8.015, -6.016, -5.693], [-8.011, -2.002, -5.669], [-4.009, -6.063, -5.644], [-4.011, -1.975, -5.63], [-8.02, -9.979, -5.674], [-4.002, -10.009, -5.694], [-6.011, -10.018, -4.25], [-6.011, -6.011, -4.25], [-10.018, -10.018, -4.25], [-2.004, -6.011, -4.25], [-2.004, -2.004, -4.25], [-6.011, -2.004, -4.25], [-6.011, -8.014, -2.834], [-6.011, -4.007, -2.834], [-10.018, -8.014, -2.834], [-2.004, -4.007, -2.834], [-2.004, 0.0, -2.834], [-6.011, 0.0, -2.834], [0.0, 0.0, -1.417], [-4.007, -8.014, -1.417], [-4.007, 0.0, -1.417], [-8.014, -8.014, -1.417], [-8.014, -4.007, -1.417], [-4.007, -4.007, -1.417], [-4.007, -10.018, 0.0], [-4.007, -6.011, 0.0], [-8.014, -10.018, 0.0], [-8.014, -6.011, 0.0], [-8.014, -2.004, 0.0], [-4.007, -2.004, 0.0], [-6.011, -2.004, 1.417], [-10.018, -10.018, 1.417], [-2.004, -2.004, 1.417], [-6.011, -10.018, 1.417], [-6.011, -6.011, 1.417], [-2.004, -6.011, 1.417], [-6.011, 0.0, 2.834], [-10.018, -8.014, 2.834], [-2.004, 0.0, 2.834], [-6.011, -8.014, 2.834], [-6.011, -4.007, 2.834], [-2.004, -4.007, 2.834], [-4.007, -4.007, 4.25], [-4.007, 0.0, 4.25], [-8.014, -4.007, 4.25], [0.0, 0.0, 4.25], [-4.007, -8.014, 4.25], [-8.014, -8.014, 4.25], [-4.011, -2.003, 5.67], [-8.004, -10.015, 5.671], [-7.996, -2.006, 5.663], [-3.996, -10.018, 5.649], [-4.009, -6.004, 5.659], [-7.994, -6.008, 5.673], [-10.02, -10.026, 7.074], [-10.015, -5.996, 7.057], [-1.991, -2.0, 7.06], [-6.007, -2.005, 7.108], [-5.987, -9.997, 7.072], [-5.992, -6.001, 7.107], [-10.019, -7.997, 8.454], [-6.005, 0.013, 8.508], [-5.969, -12.014, 8.46], [-2.007, -3.995, 8.481], [-5.937, -8.014, 8.511], [-6.003, -4.004, 8.542], [-3.936, 0.039, 9.869], [-3.959, -3.938, 9.949], [-3.925, -7.962, 9.969], [-4.017, -11.98, 9.928], [-8.002, -8.037, 9.818], [-8.061, -4.0, 9.92], [-4.195, -1.905, 11.305], [-4.104, -5.94, 11.385], [-8.144, -9.976, 11.253], [-4.096, -9.998, 11.381], [-7.842, -6.064, 11.27], [-7.877, -2.007, 11.351], [-10.349, -11.228, 13.198], [-9.922, -6.565, 12.93], [-2.024, -1.976, 13.033], [-6.297, -4.202, 13.63], [-6.468, -9.24, 13.464], [-4.971, -11.659, 14.835], [-9.071, -4.387, 14.97], [-9.164, -9.136, 15.089], [-5.324, -6.819, 15.121], [-5.175, -1.934, 15.229], [-7.676, -6.233, 17.14], [-3.768, -3.803, 17.204], [-7.655, -1.399, 17.199], [-7.812, -11.023, 17.136], [-3.791, -8.622, 17.273], [-10.359, -11.252, 18.876], [-6.554, -8.867, 18.884], [-2.438, -6.528, 18.917], [-6.44, -4.057, 18.851], [-2.433, -1.659, 18.873], [-5.043, -6.005, 20.992], [-9.137, -3.518, 20.939], [-5.09, -1.188, 21.051], [-5.227, -10.833, 20.954], [-9.129, -8.341, 21.012], [-7.771, -10.998, 22.679], [-3.947, -8.696, 22.607], [-7.72, -6.191, 22.648], [-3.744, -3.82, 22.664], [-7.761, -1.402, 22.663]]}}, {"contact_face": "(10-11)", "contact_strains_percent": [3.2, -1.1], "area_angstrom2": 80.3, "formula": "Bi32Se45Zn40", "electron_barrier_eV": 1.17, "hole_barrier_eV": 1.12, "interface_energy_J_per_m2": 0.69, "rough_electron_barriers_at_the_semiconductors_upper_and_lower_faces_from_the_field_in_its_middle_eV": [0.97, 1.37], "k_mesh": [4, 4, 1], "largest_force_eV_per_angstrom": 0.063, "relaxation_settled": true, "thickest_mixed_layer_angstrom": 0.0, "contact_atoms": 32, "contact_atoms_over_3.6_angstrom_from_the_semiconductors": 24, "structure_from_the_learned_potential": {"lattice_angstrom": [[4.007, 8.015, 0.0], [-8.015, 4.007, 0.0], [-3.447, 0.618, 39.45]], "species": ["Bi", "Bi", "Bi", "Bi", "Bi", "Bi", "Bi", "Bi", "Se", "Se", "Se", "Se", "Se", "Zn", "Zn", "Zn", "Zn", "Zn", "Se", "Se", "Se", "Se", "Se", "Zn", "Zn", "Zn", "Zn", "Zn", "Se", "Se", "Se", "Se", "Se", "Zn", "Zn", "Zn", "Zn", "Zn", "Se", "Se", "Se", "Se", "Se", "Zn", "Zn", "Zn", "Zn", "Zn", "Se", "Se", "Se", "Se", "Se", "Zn", "Zn", "Zn", "Zn", "Zn", "Se", "Se", "Se", "Se", "Se", "Zn", "Zn", "Zn", "Zn", "Zn", "Se", "Se", "Se", "Se", "Se", "Zn", "Zn", "Zn", "Zn", "Zn", "Se", "Se", "Se", "Se", "Se", "Zn", "Zn", "Zn", "Zn", "Zn", "Se", "Se", "Se", "Se", "Se", "Bi", "Bi", "Bi", "Bi", "Bi", "Bi", "Bi", "Bi", "Bi", "Bi", "Bi", "Bi", "Bi", "Bi", "Bi", "Bi", "Bi", "Bi", "Bi", "Bi", "Bi", "Bi", "Bi", "Bi"], "cartesian_positions_angstrom": [[-2.36, 6.166, -15.423], [1.544, 3.921, -14.967], [-2.325, 1.394, -15.281], [-6.07, 3.064, -15.045], [0.327, 1.449, -13.603], [-3.424, 4.145, -13.398], [-3.377, 8.775, -13.36], [-0.319, 8.115, -12.912], [-4.012, 6.108, -11.473], [-0.021, 5.812, -11.471], [-3.987, 10.47, -11.321], [-0.012, 2.507, -11.155], [-4.048, 2.098, -11.123], [-2.014, 5.966, -10.024], [1.98, 5.972, -10.031], [-5.978, 5.961, -9.958], [-1.98, 1.936, -9.833], [-2.116, 10.028, -9.813], [-2.028, 7.958, -8.532], [-5.97, 8.013, -8.538], [-2.013, 4.019, -8.495], [2.008, 7.937, -8.498], [-6.006, 4.035, -8.45], [0.026, 4.02, -7.116], [-0.016, 8.003, -7.108], [-4.004, 8.017, -7.084], [-3.991, 4.018, -7.055], [-0.009, 0.008, -7.061], [-0.001, 10.004, -5.674], [-4.008, 6.021, -5.652], [-4.003, 10.016, -5.66], [-0.003, 2.023, -5.671], [0.002, 6.008, -5.672], [2.004, 6.011, -4.25], [-2.004, 2.004, -4.25], [-2.004, 6.011, -4.25], [-2.004, 10.018, -4.25], [-6.011, 6.011, -4.25], [2.004, 8.014, -2.834], [-2.004, 4.007, -2.834], [-2.004, 8.014, -2.834], [-6.011, 4.007, -2.834], [-6.011, 8.014, -2.834], [-4.007, 8.014, -1.417], [0.0, 0.0, -1.417], [0.0, 4.007, -1.417], [0.0, 8.014, -1.417], [-4.007, 4.007, -1.417], [-4.007, 10.018, 0.0], [0.0, 2.004, 0.0], [0.0, 6.011, 0.0], [0.0, 10.018, 0.0], [-4.007, 6.011, 0.0], [-2.004, 6.011, 1.417], [-2.004, 10.018, 1.417], [-6.011, 6.011, 1.417], [2.004, 6.011, 1.417], [-2.004, 2.004, 1.417], [-2.004, 8.014, 2.834], [-6.011, 4.007, 2.834], [-6.011, 8.014, 2.834], [2.004, 8.014, 2.834], [-2.004, 4.007, 2.834], [0.0, 4.007, 4.25], [0.0, 8.014, 4.25], [-4.007, 4.007, 4.25], [-4.007, 8.014, 4.25], [0.0, 0.0, 4.25], [0.001, 6.012, 5.684], [0.004, 10.017, 5.685], [-4.012, 6.006, 5.669], [-4.017, 10.017, 5.657], [0.004, 2.008, 5.669], [-2.024, 10.016, 7.064], [-6.011, 6.011, 7.084], [2.014, 6.015, 7.088], [-2.014, 5.999, 7.079], [-1.987, 2.02, 7.091], [-2.062, 8.016, 8.488], [-6.032, 3.997, 8.498], [2.015, 4.001, 8.517], [2.058, 8.019, 8.506], [-1.999, 4.019, 8.538], [-0.02, 8.039, 9.796], [-4.058, 3.945, 9.91], [-4.029, 7.92, 9.96], [0.039, 3.988, 9.94], [-7.966, 4.054, 9.976], [-3.819, 1.935, 11.283], [-3.948, 5.909, 11.375], [-0.073, 6.098, 11.269], [-3.992, 9.988, 11.421], [-0.213, 2.038, 11.419], [1.869, 7.037, 12.938], [-6.097, 6.506, 13.073], [-1.72, 9.847, 13.257], [-1.89, 4.637, 13.517], [-7.072, 4.313, 15.013], [-2.869, 7.331, 14.85], [0.896, 5.096, 15.096], [-3.004, 2.356, 15.168], [-0.501, 2.22, 17.028], [-0.508, 7.273, 16.823], [-4.632, 4.219, 16.94], [-4.526, 9.172, 16.994], [2.394, 7.936, 18.684], [-1.67, 5.137, 18.646], [-1.752, 9.992, 18.706], [-5.656, 7.083, 18.84], [-3.227, 1.838, 20.564], [-3.054, 6.971, 20.711], [-7.225, 3.911, 20.587], [0.76, 5.022, 20.637], [-0.311, 7.845, 22.516], [-4.271, 4.658, 22.467], [-4.398, 9.724, 22.28], [-0.394, 2.811, 22.435]]}, "structure_relaxed_in_r2scan": {"lattice_angstrom": [[4.007, 8.015, 0.0], [-8.015, 4.007, 0.0], [-3.338, 0.416, 39.552]], "species": ["Bi", "Bi", "Bi", "Bi", "Bi", "Bi", "Bi", "Bi", "Se", "Se", "Se", "Se", "Se", "Zn", "Zn", "Zn", "Zn", "Zn", "Se", "Se", "Se", "Se", "Se", "Zn", "Zn", "Zn", "Zn", "Zn", "Se", "Se", "Se", "Se", "Se", "Zn", "Zn", "Zn", "Zn", "Zn", "Se", "Se", "Se", "Se", "Se", "Zn", "Zn", "Zn", "Zn", "Zn", "Se", "Se", "Se", "Se", "Se", "Zn", "Zn", "Zn", "Zn", "Zn", "Se", "Se", "Se", "Se", "Se", "Zn", "Zn", "Zn", "Zn", "Zn", "Se", "Se", "Se", "Se", "Se", "Zn", "Zn", "Zn", "Zn", "Zn", "Se", "Se", "Se", "Se", "Se", "Zn", "Zn", "Zn", "Zn", "Zn", "Se", "Se", "Se", "Se", "Se", "Bi", "Bi", "Bi", "Bi", "Bi", "Bi", "Bi", "Bi", "Bi", "Bi", "Bi", "Bi", "Bi", "Bi", "Bi", "Bi", "Bi", "Bi", "Bi", "Bi", "Bi", "Bi", "Bi", "Bi"], "cartesian_positions_angstrom": [[-2.506, 6.197, -15.42], [1.456, 4.029, -14.993], [-2.428, 1.386, -15.366], [-5.962, 3.212, -14.875], [0.245, 1.52, -13.719], [-3.352, 4.11, -13.343], [-3.37, 8.864, -13.364], [-0.323, 8.102, -12.918], [-4.004, 6.124, -11.477], [-0.013, 5.809, -11.462], [-3.984, 10.468, -11.278], [0.026, 2.437, -11.182], [-4.041, 2.064, -11.103], [-2.015, 5.953, -10.021], [1.978, 5.949, -10.01], [-5.944, 5.943, -9.964], [-1.942, 1.908, -9.844], [-2.113, 10.012, -9.783], [-2.025, 7.939, -8.514], [-5.973, 7.99, -8.531], [-2.002, 3.995, -8.503], [2.013, 7.924, -8.484], [-5.994, 4.03, -8.435], [0.025, 4.007, -7.12], [-0.014, 7.993, -7.1], [-4.008, 8.002, -7.082], [-3.976, 4.004, -7.055], [-0.004, -0.0, -7.057], [0.001, 9.996, -5.669], [-4.006, 6.01, -5.648], [-4.002, 10.006, -5.658], [-0.003, 2.015, -5.666], [0.002, 5.996, -5.668], [2.004, 6.011, -4.25], [-2.004, 2.004, -4.25], [-2.004, 6.011, -4.25], [-2.004, 10.018, -4.25], [-6.011, 6.011, -4.25], [2.004, 8.014, -2.834], [-2.004, 4.007, -2.834], [-2.004, 8.014, -2.834], [-6.011, 4.007, -2.834], [-6.011, 8.014, -2.834], [-4.007, 8.014, -1.417], [0.0, 0.0, -1.417], [0.0, 4.007, -1.417], [0.0, 8.014, -1.417], [-4.007, 4.007, -1.417], [-4.007, 10.018, 0.0], [0.0, 2.004, 0.0], [0.0, 6.011, 0.0], [0.0, 10.018, 0.0], [-4.007, 6.011, 0.0], [-2.004, 6.011, 1.417], [-2.004, 10.018, 1.417], [-6.011, 6.011, 1.417], [2.004, 6.011, 1.417], [-2.004, 2.004, 1.417], [-2.004, 8.014, 2.834], [-6.011, 4.007, 2.834], [-6.011, 8.014, 2.834], [2.004, 8.014, 2.834], [-2.004, 4.007, 2.834], [0.0, 4.007, 4.25], [0.0, 8.014, 4.25], [-4.007, 4.007, 4.25], [-4.007, 8.014, 4.25], [0.0, 0.0, 4.25], [-0.015, 6.016, 5.683], [-0.007, 10.02, 5.679], [-4.023, 6.008, 5.664], [-4.033, 10.022, 5.652], [-0.005, 2.011, 5.666], [-2.037, 10.036, 7.054], [-6.021, 6.02, 7.079], [1.995, 6.037, 7.086], [-2.031, 6.012, 7.083], [-2.0, 2.028, 7.086], [-2.108, 8.043, 8.471], [-6.048, 4.01, 8.491], [1.996, 4.017, 8.495], [2.033, 8.039, 8.5], [-2.028, 4.026, 8.522], [-0.068, 8.079, 9.766], [-4.076, 3.953, 9.914], [-4.069, 7.989, 9.968], [0.014, 3.98, 9.905], [-7.986, 4.036, 9.975], [-3.809, 1.945, 11.272], [-3.936, 5.946, 11.336], [-0.123, 6.105, 11.195], [-3.977, 10.026, 11.446], [-0.192, 2.052, 11.398], [1.84, 7.016, 12.816], [-6.069, 6.527, 13.025], [-1.499, 9.978, 13.458], [-1.87, 4.718, 13.531], [-7.104, 4.383, 14.996], [-2.841, 7.442, 14.814], [0.919, 5.036, 15.002], [-2.851, 2.392, 15.182], [-0.326, 2.275, 17.222], [-0.51, 7.155, 16.831], [-4.655, 4.151, 16.943], [-4.508, 9.107, 17.045], [2.44, 7.96, 18.708], [-1.678, 5.096, 18.728], [-1.751, 9.869, 18.662], [-5.545, 6.983, 18.867], [-3.237, 1.762, 20.567], [-2.933, 6.997, 20.907], [-7.187, 3.794, 20.633], [0.797, 4.916, 20.635], [-0.225, 7.703, 22.504], [-4.215, 4.637, 22.482], [-4.367, 9.653, 22.308], [-0.398, 2.734, 22.452]]}}, {"contact_face": "(0001)", "contact_strains_percent": [6.1, 2.1], "area_angstrom2": 96.3, "formula": "Bi33Se48Zn44", "electron_barrier_eV": 1.56, "hole_barrier_eV": 0.73, "interface_energy_J_per_m2": 0.58, "k_mesh": [4, 2, 1], "largest_force_eV_per_angstrom": 0.081, "relaxation_settled": true, "thickest_mixed_layer_angstrom": 0.0, "contact_atoms": 33, "contact_atoms_over_3.6_angstrom_from_the_semiconductors": 25, "structure_from_the_learned_potential": {"lattice_angstrom": [[-8.015, 0.0, 0.0], [-4.007, -12.022, 0.0], [3.124, 1.804, 35.965]], "species": ["Bi", "Bi", "Bi", "Bi", "Bi", "Bi", "Bi", "Bi", "Bi", "Bi", "Zn", "Zn", "Se", "Se", "Se", "Se", "Se", "Se", "Zn", "Zn", "Zn", "Zn", "Zn", "Zn", "Se", "Se", "Se", "Se", "Se", "Se", "Zn", "Zn", "Zn", "Zn", "Zn", "Zn", "Se", "Se", "Se", "Se", "Se", "Se", "Zn", "Zn", "Zn", "Zn", "Zn", "Zn", "Se", "Se", "Se", "Se", "Se", "Se", "Zn", "Zn", "Zn", "Zn", "Zn", "Zn", "Se", "Se", "Se", "Se", "Se", "Se", "Zn", "Zn", "Zn", "Zn", "Zn", "Zn", "Se", "Se", "Se", "Se", "Se", "Se", "Zn", "Zn", "Zn", "Zn", "Zn", "Zn", "Se", "Se", "Se", "Se", "Se", "Se", "Zn", "Zn", "Zn", "Zn", "Zn", "Zn", "Se", "Se", "Se", "Se", "Se", "Se", "Bi", "Bi", "Bi", "Bi", "Bi", "Bi", "Bi", "Bi", "Bi", "Bi", "Bi", "Bi", "Bi", "Bi", "Bi", "Bi", "Bi", "Bi", "Bi", "Bi", "Bi", "Bi", "Bi"], "cartesian_positions_angstrom": [[-7.435, -7.633, -12.749], [-3.414, -0.02, -12.829], [-3.246, -4.927, -12.871], [-7.222, -2.555, -12.902], [-11.535, -9.732, -12.426], [-8.59, -5.11, -11.478], [-4.546, -2.506, -11.475], [-0.898, -0.214, -11.104], [-4.935, -7.34, -10.983], [-8.786, -9.87, -11.041], [-9.853, -5.881, -9.116], [-5.852, -2.117, -9.001], [-5.95, -8.328, -8.575], [-2.001, 0.021, -8.523], [-10.007, -8.103, -8.537], [-10.046, -11.898, -8.563], [-6.098, -4.325, -8.453], [-2.105, -3.694, -8.446], [-4.034, -8.044, -7.118], [-4.06, -12.001, -7.116], [-8.035, -11.987, -7.136], [-7.964, -7.998, -7.164], [-8.1, -3.98, -7.043], [-4.073, -4.035, -7.028], [-8.023, -6.03, -5.67], [-8.009, -1.972, -5.65], [-4.007, -6.054, -5.654], [-4.027, -1.972, -5.666], [-8.003, -9.996, -5.689], [-3.996, -10.024, -5.653], [-6.011, -10.018, -4.25], [-6.011, -6.011, -4.25], [-10.018, -10.018, -4.25], [-2.004, -6.011, -4.25], [-2.004, -2.004, -4.25], [-6.011, -2.004, -4.25], [-6.011, -8.014, -2.834], [-6.011, -4.007, -2.834], [-10.018, -8.014, -2.834], [-2.004, -4.007, -2.834], [-2.004, 0.0, -2.834], [-6.011, 0.0, -2.834], [0.0, 0.0, -1.417], [-4.007, -8.014, -1.417], [-4.007, 0.0, -1.417], [-8.014, -8.014, -1.417], [-8.014, -4.007, -1.417], [-4.007, -4.007, -1.417], [-4.007, -10.018, 0.0], [-4.007, -6.011, 0.0], [-8.014, -10.018, 0.0], [-8.014, -6.011, 0.0], [-8.014, -2.004, 0.0], [-4.007, -2.004, 0.0], [-6.011, -2.004, 1.417], [-10.018, -10.018, 1.417], [-2.004, -2.004, 1.417], [-6.011, -10.018, 1.417], [-6.011, -6.011, 1.417], [-2.004, -6.011, 1.417], [-6.011, 0.0, 2.834], [-10.018, -8.014, 2.834], [-2.004, 0.0, 2.834], [-6.011, -8.014, 2.834], [-6.011, -4.007, 2.834], [-2.004, -4.007, 2.834], [-4.007, -4.007, 4.25], [-4.007, 0.0, 4.25], [-8.014, -4.007, 4.25], [0.0, 0.0, 4.25], [-4.007, -8.014, 4.25], [-8.014, -8.014, 4.25], [-4.01, -2.006, 5.672], [-8.017, -10.022, 5.665], [-8.017, -2.011, 5.669], [-4.004, -10.022, 5.65], [-4.004, -6.0, 5.66], [-8.019, -6.004, 5.67], [-6.002, -10.051, 7.07], [-6.006, -5.961, 7.081], [-10.025, -10.006, 7.083], [-2.004, -2.001, 7.099], [-2.009, -6.006, 7.099], [-6.014, -2.031, 7.096], [-5.967, -8.01, 8.412], [-6.051, -0.004, 8.472], [-10.024, -8.012, 8.5], [-2.03, -4.004, 8.522], [-1.987, -0.012, 8.521], [-6.018, -3.998, 8.572], [-7.958, -7.996, 9.814], [-4.058, -0.014, 9.866], [-4.028, -8.01, 9.912], [-8.086, -4.007, 9.979], [-7.986, -0.029, 9.982], [-3.973, -4.025, 10.013], [-7.735, -10.006, 11.198], [-7.769, -6.051, 11.284], [-4.279, -1.965, 11.356], [-4.157, -10.001, 11.358], [-4.171, -6.06, 11.397], [-7.94, -2.022, 11.444], [-9.897, -9.661, 12.76], [-9.935, -6.478, 12.83], [-2.14, -1.237, 12.817], [-2.902, -3.33, 14.977], [-7.098, -10.583, 15.278], [-7.031, -0.972, 15.151], [-7.13, -5.898, 15.333], [-3.253, -8.301, 15.592], [-4.321, -1.031, 16.627], [-4.451, -10.845, 16.857], [-8.503, -8.291, 16.941], [-4.655, -6.036, 17.063], [-8.343, -3.369, 16.666], [-9.713, -10.523, 19.254], [-5.656, -7.988, 19.319], [-1.652, -5.667, 19.244], [-5.725, -3.368, 19.243], [-1.758, -1.052, 19.18], [-3.092, -3.341, 20.823], [-7.116, -1.065, 20.764], [-7.07, -10.75, 20.734], [-2.913, -8.078, 20.773], [-7.058, -5.687, 20.862]]}, "structure_relaxed_in_r2scan": {"lattice_angstrom": [[-8.015, 0.0, 0.0], [-4.007, -12.022, 0.0], [3.178, 1.942, 35.958]], "species": ["Bi", "Bi", "Bi", "Bi", "Bi", "Bi", "Bi", "Bi", "Bi", "Bi", "Zn", "Zn", "Se", "Se", "Se", "Se", "Se", "Se", "Zn", "Zn", "Zn", "Zn", "Zn", "Zn", "Se", "Se", "Se", "Se", "Se", "Se", "Zn", "Zn", "Zn", "Zn", "Zn", "Zn", "Se", "Se", "Se", "Se", "Se", "Se", "Zn", "Zn", "Zn", "Zn", "Zn", "Zn", "Se", "Se", "Se", "Se", "Se", "Se", "Zn", "Zn", "Zn", "Zn", "Zn", "Zn", "Se", "Se", "Se", "Se", "Se", "Se", "Zn", "Zn", "Zn", "Zn", "Zn", "Zn", "Se", "Se", "Se", "Se", "Se", "Se", "Zn", "Zn", "Zn", "Zn", "Zn", "Zn", "Se", "Se", "Se", "Se", "Se", "Se", "Zn", "Zn", "Zn", "Zn", "Zn", "Zn", "Se", "Se", "Se", "Se", "Se", "Se", "Bi", "Bi", "Bi", "Bi", "Bi", "Bi", "Bi", "Bi", "Bi", "Bi", "Bi", "Bi", "Bi", "Bi", "Bi", "Bi", "Bi", "Bi", "Bi", "Bi", "Bi", "Bi", "Bi"], "cartesian_positions_angstrom": [[-7.414, -7.612, -12.763], [-3.377, 0.006, -12.848], [-3.262, -4.902, -12.827], [-7.301, -2.476, -12.757], [-11.46, -9.656, -12.539], [-8.57, -5.096, -11.464], [-4.513, -2.464, -11.443], [-0.84, -0.118, -11.108], [-4.916, -7.351, -10.984], [-8.788, -9.872, -11.059], [-9.899, -5.894, -9.027], [-5.874, -2.103, -8.965], [-5.949, -8.339, -8.589], [-2.026, -0.052, -8.53], [-10.013, -8.13, -8.546], [-10.059, -11.876, -8.557], [-6.092, -4.33, -8.475], [-2.094, -3.685, -8.46], [-4.054, -8.052, -7.11], [-4.093, -12.002, -7.116], [-8.037, -11.996, -7.118], [-7.958, -7.994, -7.162], [-8.086, -3.98, -7.043], [-4.074, -4.034, -7.033], [-8.021, -6.029, -5.676], [-8.01, -1.976, -5.652], [-4.007, -6.052, -5.662], [-4.028, -1.981, -5.667], [-7.998, -9.994, -5.695], [-3.999, -10.028, -5.656], [-6.011, -10.018, -4.25], [-6.011, -6.011, -4.25], [-10.018, -10.018, -4.25], [-2.004, -6.011, -4.25], [-2.004, -2.004, -4.25], [-6.011, -2.004, -4.25], [-6.011, -8.014, -2.834], [-6.011, -4.007, -2.834], [-10.018, -8.014, -2.834], [-2.004, -4.007, -2.834], [-2.004, 0.0, -2.834], [-6.011, 0.0, -2.834], [0.0, 0.0, -1.417], [-4.007, -8.014, -1.417], [-4.007, 0.0, -1.417], [-8.014, -8.014, -1.417], [-8.014, -4.007, -1.417], [-4.007, -4.007, -1.417], [-4.007, -10.018, 0.0], [-4.007, -6.011, 0.0], [-8.014, -10.018, 0.0], [-8.014, -6.011, 0.0], [-8.014, -2.004, 0.0], [-4.007, -2.004, 0.0], [-6.011, -2.004, 1.417], [-10.018, -10.018, 1.417], [-2.004, -2.004, 1.417], [-6.011, -10.018, 1.417], [-6.011, -6.011, 1.417], [-2.004, -6.011, 1.417], [-6.011, 0.0, 2.834], [-10.018, -8.014, 2.834], [-2.004, 0.0, 2.834], [-6.011, -8.014, 2.834], [-6.011, -4.007, 2.834], [-2.004, -4.007, 2.834], [-4.007, -4.007, 4.25], [-4.007, 0.0, 4.25], [-8.014, -4.007, 4.25], [0.0, 0.0, 4.25], [-4.007, -8.014, 4.25], [-8.014, -8.014, 4.25], [-4.011, -2.007, 5.68], [-8.016, -10.024, 5.669], [-8.017, -2.011, 5.675], [-4.005, -10.024, 5.654], [-4.004, -6.0, 5.665], [-8.017, -6.003, 5.674], [-6.003, -10.056, 7.07], [-6.006, -5.963, 7.079], [-10.026, -10.014, 7.075], [-2.004, -2.005, 7.098], [-2.008, -6.008, 7.092], [-6.016, -2.034, 7.101], [-5.972, -8.012, 8.41], [-6.048, -0.004, 8.48], [-10.019, -8.018, 8.494], [-2.024, -4.01, 8.527], [-1.988, -0.014, 8.528], [-6.019, -4.006, 8.577], [-7.962, -8.011, 9.813], [-4.055, -0.027, 9.871], [-4.025, -8.021, 9.891], [-8.08, -4.022, 9.978], [-7.987, -0.044, 9.979], [-3.974, -4.032, 10.004], [-7.746, -10.009, 11.227], [-7.79, -6.076, 11.307], [-4.277, -1.978, 11.37], [-4.163, -10.003, 11.361], [-4.165, -6.078, 11.394], [-7.931, -2.039, 11.456], [-9.919, -9.678, 12.777], [-9.956, -6.49, 12.85], [-2.136, -1.242, 12.81], [-2.919, -3.286, 14.996], [-7.088, -10.533, 15.242], [-7.021, -0.957, 15.113], [-7.146, -5.922, 15.308], [-3.308, -8.365, 15.589], [-4.317, -0.996, 16.635], [-4.483, -10.91, 16.911], [-8.516, -8.334, 16.949], [-4.655, -6.055, 17.04], [-8.334, -3.364, 16.651], [-9.671, -10.478, 19.25], [-5.649, -8.001, 19.284], [-1.645, -5.592, 19.161], [-5.708, -3.326, 19.231], [-1.771, -1.011, 19.257], [-3.071, -3.419, 20.807], [-7.08, -1.042, 20.776], [-7.068, -10.673, 20.766], [-2.892, -8.015, 20.711], [-7.056, -5.708, 20.825]]}}], "notes_on_the_results": {"notes": ["in cells 1, 2, 3 and 4 the two interfaces together are rich in the semiconductor's anions, as the search could choose among a face's endings and add atoms; a real contact with fewer to draw on could have another barrier", "the search could add or remove atoms at the chemical potentials given, as if from a reservoir, and the interface energy includes what that gained; had the two crystals been their only source, with pure elements left over, the same cells would give 1.00 J/m², or less if those elements reacted in turn", "the calculated gap is 0.2 to 0.4 eV narrower than the measured one"]}, "run_times": ["structure search with the learned potential PET-MAD, 5 runs (117 to 142 atoms): 494 to 826 s each on 16 vCPUs (AMD EPYC).", "r²SCAN relaxation in our DFT code, 4 runs (117 to 142 atoms): 208 to 458 s each on 16 vCPUs (AMD EPYC).", "r²SCAN single point in our DFT code (133 atoms): 480 s on 16 vCPUs (AMD EPYC).", "r²SCAN single point in our DFT code, 2 runs (117 to 142 atoms): 256 to 272 s each on 60 vCPUs (Intel Xeon).", "r²SCAN single point in our DFT code (125 atoms): 173 s on 16 vCPUs (AMD EPYC)."]}